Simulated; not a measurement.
{"formula": "GaAs", "space_group": "F-43m", "property": "a dopant's or impurity's charge states, levels and formation energy", "of": {"defect": "Sc on Ga's site"}, "series": ["Guests on Ga's site in GaAs (F-43m)", "Sc on Ga's site in different crystals"], "results": {"r²SCAN": {"method": {"name": "r²SCAN supercell at one k-point, searched from several starting structures in PBEsol, corrected for its size, and set against HSE06's band edges, with the energies of the states that are stable or nearly so from a larger supercell of 128 atoms at four k-points", "program": "VASP 6.6.1 for the supercells and the alignment of the band edges, and our DFT code for the host's permittivities, gap in HSE06 and competing phases, with our own scripts for the search, the relaxations and the size correction", "known_error": "As it's run here, against 16 measured levels of s and p elements on a site (12 in Si or Ge), this method was 0.09 eV off on average, or 7% of the gap (34% at worst), where guessing mid-gap is 31% off. That passed our mark. It gave no value for 2 more. The tests of the method as it's run here weren't blind: the calculation, and our rules for which values count, were refined after results on those cases had been seen, though nothing was fitted to them. Formation energies were checked only for 8 interstitial 3d metals in Si, and were 0.43 eV (16%) from measured ones on average, and mostly too low.", "formation_energies": "They are VASP's, all lowered by 0.02 eV, which is our DFT code's difference from it on single points at a charge of 0, each with its own elements. That is because VASP's PAW files here are lighter."}, "values": {"host_band_gap_in_HSE06_eV": 1.36, "stable_charges": [0], "transition_levels": [], "formation_energy_with_fermi_level_at_valence_band_top_eV": {"0": 1.66}, "formation_energy_with_fermi_level_in_mid_gap_eV": 1.66, "growth_for_these_energies": {"favours_the_defect": "most", "chemical_potentials_from_elements_at_0_K_eV": {"Sc": -3.19, "Ga": -0.9}, "in_equilibrium_with": ["solid ScAs from the Materials Project"]}}, "bader_charges": {"method": "Bader's partition of r²SCAN's density in our DFT code, on VASP's structures and spins, in units of e. They are usually much smaller than formal charges.", "by_the_cell's_charge": {"0": {"guest": 1.67, "atom_that_it_replaces": 0.77, "nearest_neighbours": [{"element": "As", "count": 4, "mean_charge": -1.01, "in_the_perfect_crystal": -0.77}]}}}, "second_code": {"method": "Our DFT code repeated the stable states in r²SCAN as single points on VASP's structures and spins, with its own PAW files and its own energies of the elements. It then searched each for a lower electronic state, with the spin free and the atoms held. The structures, the band edges, any change in a larger supercell and any hydrogen-like estimate are taken from the first calculation, so those aren't checked.", "formation_energy_from_the_elements_in_mid_gap": {"VASP_eV": -0.61, "dft_eV": -0.63, "difference_as_percent": -3.8}, "search_by_charge": {"0": "It found no state more than 0.05 eV lower."}}}, "HSE06": {"method": {"name": "HSE06 supercell at one k-point, with the atoms relaxed from where r²SCAN left them after a search in PBEsol, and corrected for its size, with r²SCAN's changes of energy in a larger supercell of 128 atoms at four k-points", "program": "Our DFT code, after the semilocal runs in VASP 6.6.1, with our own scripts for the search, the relaxations and the size correction", "known_error": "As it's run here, against 18 measured levels of s and p elements on a site (13 in Si or Ge), this method was 0.08 eV off on average, or 9% of the gap (36% at worst), and mostly too high, where guessing mid-gap is 32% off. That passed our mark. The tests of the method as it's run here weren't blind: the calculation, and our rules for which values count, were refined after results on those cases had been seen, though nothing was fitted to them."}, "values": {"host_band_gap_eV": 1.36, "stable_charges": [0], "transition_levels": []}}, "DD-RSH-CAM": {"method": {"name": "DD-RSH-CAM supercell at one k-point, with the atoms relaxed from where r²SCAN left them after a search in PBEsol, and corrected for its size, with r²SCAN's changes of energy in a larger supercell of 128 atoms at four k-points", "program": "Our DFT code, after the semilocal runs in VASP 6.6.1, with our own scripts for the search, the relaxations and the size correction", "known_error": "As it's run here, against 16 measured levels of s and p elements on a site (13 in Si or Ge), this method was 0.10 eV off on average, or 10% of the gap (42% at worst), and mostly too high, where guessing mid-gap is 31% off. That passed our mark. It gave no value for 2 more. The tests of the method as it's run here weren't blind: the calculation, and our rules for which values count, were refined after results on those cases had been seen, though nothing was fitted to them."}, "values": {"host_band_gap_eV": 1.57, "stable_charges": [0], "transition_levels": []}}}, "formation_energy_from_the_elements_in_mid_gap": {"about": "The guest comes from its element at 0 K, and any atom that it replaces returns to its own, so no compound limits their chemical potentials. The Fermi level is in the middle of HSE06's gap, and each method has its own lowest charge there. The elements have r²SCAN's structures and magnetic orders in each method, but for weak moments and moves worth under 0.05 eV, and any change that r²SCAN found in a larger supercell is added in each. Unless it's noted otherwise, the r²SCAN and rev-vdW-DF2 values are VASP's, shifted by our DFT code's difference from it on single points in r²SCAN. The HSE06 value comes from the same code and supercells as its levels, with no dispersion forces. The rev-vdW-DF2 value comes from single points in VASP on r²SCAN's structures and spins, at each charge within 0.5 eV of the lowest in r²SCAN. HSE06's and rev-vdW-DF2's formation energies haven't been checked against measurements. HSE06's value rests on elemental Sc, and a hybrid is poorly suited to a metal with partly filled d bands.", "r²SCAN": {"program": "VASP, shifted towards our DFT code", "charge": 0, "energy_eV": -0.63}, "HSE06": {"program": "our DFT code", "charge": 0, "energy_eV": -0.56, "by_charge_with_fermi_level_at_valence_band_top_eV": {"0": -0.56}}, "rev-vdW-DF2": {"program": "VASP, shifted towards our DFT code", "charge": 0, "energy_eV": -0.39}, "agreement": {"on_the_sign": "they agree", "spread_eV": 0.24, "spread_as_percent_of_the_mean_size": 46}}, "explaining_quantities": {"about": "These are for the first supercell, and the charges that came out stable, except those whose energy is only an estimate. Each functional relaxes from the last one's structure, and stops once it's predicted to gain under 8 meV more (16 in r²SCAN, after its first step), so distances may be a few hundredths of an Å off its own minimum, or still the last one's. One k-point can split bonds that should be equal, by as much as 6% for a soft centre in a narrow gap, and so a splitting of that size doesn't show a real distortion. A guest's move off its site may be false too. Orbitals are Kohn–Sham ones at the supercell's one k-point, which misses the band edges, and count from that functional's own valence-band top with no correction for the cell's charge, so they aren't transition levels. The nearest atoms needn't all be bonded.", "host_band_edges_on_r²SCAN's_structure_with_the_mean_potentials_aligned": {"r²SCAN": {"valence_band_top_eV": 0.0, "conduction_band_bottom_eV": 0.93}, "HSE06": {"valence_band_top_eV": -0.17, "conduction_band_bottom_eV": 1.19}}, "host_static_permittivity_in_r²SCAN_principal_values": [13.6, 13.6, 13.6], "r²SCAN": {"moments_and_shares": "within VASP's atomic spheres", "nearest_atoms_of_the_replaced_atom_Å": {"As": [2.45, 2.45, 2.45, 2.45]}, "by_charge": {"0": {"nearest_atoms_Å": {"As": [2.57, 2.57, 2.6, 2.61]}, "largest_move_of_a_host_atom_Å": 0.2, "the_cell's_moment_μB": 0, "highest_filled_orbital": {"eV": -0.18, "percent_on_the_guest": 5}, "lowest_empty_orbital": {"eV": 1.8, "percent_on_the_guest": 43}}}}, "HSE06": {"moments_and_shares": "Hirshfeld's and Voronoi's, in our DFT code", "nearest_atoms_of_the_replaced_atom_Å": {"As": [2.45, 2.45, 2.45, 2.45]}, "by_charge": {"0": {"nearest_atoms_Å": {"As": [2.55, 2.55, 2.58, 2.58]}, "largest_move_of_a_host_atom_Å": 0.17, "the_cell's_moment_μB": 0, "highest_filled_orbital": {"eV": -0.26, "percent_on_the_guest": 3}, "lowest_empty_orbital": {"eV": 2.23, "percent_on_the_guest": 19}}}}, "DD-RSH-CAM": {"moments_and_shares": "Hirshfeld's and Voronoi's, in our DFT code", "nearest_atoms_of_the_replaced_atom_Å": {"As": [2.45, 2.45, 2.45, 2.45]}, "by_charge": {"0": {"nearest_atoms_Å": {"As": [2.54, 2.54, 2.57, 2.57]}, "largest_move_of_a_host_atom_Å": 0.16, "the_cell's_moment_μB": 0, "highest_filled_orbital": {"eV": -0.24, "percent_on_the_guest": 3}, "lowest_empty_orbital": {"eV": 2.27, "percent_on_the_guest": 18}}}}}, "structure": {"host": {"relaxed_in": "r²SCAN", "relaxed_by": "our DFT code", "cell": {"a": 5.668}, "sites": [["Ga", "4a", 0, 0, 0], ["As", "4c", 0.25, 0.25, 0.25]], "starting_structure": "a measured one from the Crystallography Open Database"}, "defect_in_r²SCAN": {"supercell_vectors_Å": [[-8.502, 0.0, 8.502], [0.0, 8.502, 8.502], [-8.502, 8.502, 0.0]], "the_16_nearest_atoms_from_the_guest_by_charge_Å": {"0": [["As", -1.56, -1.39, 1.51], ["As", 1.51, -1.39, -1.55], ["As", 1.44, 1.62, 1.44], ["As", -1.46, 1.6, -1.46], ["Ga", -0.03, -2.73, 2.85], ["Ga", 2.85, -2.73, -0.02], ["Ga", -0.02, -2.73, -2.89], ["Ga", -2.89, -2.73, -0.02], ["Ga", 2.83, 0.16, 2.83], ["Ga", -2.86, 0.16, -2.86], ["Ga", -2.88, 0.15, 2.84], ["Ga", 2.84, 0.15, -2.88], ["Ga", -0.02, 2.98, 2.82], ["Ga", 2.82, 2.98, -0.03], ["Ga", -2.85, 2.98, -0.02], ["Ga", -0.02, 2.98, -2.85]]}}}, "notes": {"on all the methods": ["Charges from +2 to −4 were calculated, in a supercell of 54 atoms whose images lie 12.0 Å apart. There, at one mean-value k-point, away from Γ, VASP relaxed 33 defect structures with PBEsol, and then, with r²SCAN, the best at each charge that the defect held. A relaxation stops, often at its first step in the second functional, once it is predicted to gain under 4 meV more in the first or 8 meV in the second (16 after its first step), and that gain is counted. One that runs out of steps may have up to 50 meV left. The size correction (after Kumagai and Oba) uses a static permittivity of 13.6. Of the structures in PBEsol, 4 began from random distortions, at a charge of 0. Where PBEsol left other forms near the best there, the lowest few were relaxed in r²SCAN too. Last, one in PBEsol began from the best structure of a nearby charge. That stage found no clearly lower state that is counted.", "An electron that might trap itself beside it wasn't sought.", "Only the nearest neighbours are listed, so longer bonds may be left out.", "Every value leaves out spin–orbit coupling, which in r²SCAN narrows the host's gap by 0.11 eV (11%).", "The host was relaxed with its symmetry kept. On a coarser k-mesh that both codes took, VASP's gap with the supercell's PAW files differs from our DFT code's in HSE06 by −0.016 eV (−1.2%), and in DD-RSH-CAM by −0.075 eV (−4.7%). The conduction-band bottom is set by our DFT code's gap, so depths below it from VASP's cells would change by as much against VASP's own.", "DD-RSH-CAM's share of exact exchange comes from the electronic permittivity in r²SCAN, and wasn't made self-consistent. Fitted to the screening in the random-phase approximation on r²SCAN's bands, its inverse range is 1.20 Å⁻¹.", "The search can still miss a lower structure. In 91 settled defects of a random sample, twelve further random starting structures at each charge that they held lowered the least energy at some Fermi level by over 0.1 eV in 11, in r²SCAN's first supercell. The median of those falls was 0.4 eV (17% of the gap), and the largest 1.9 eV. Counting unstable charges too, 27 of 424 states fell by over 0.1 eV. This record's values include no such further random structures.", "To scale any error here, 0.1 eV is 7.4% of this crystal's gap in HSE06. The tests and other runs of ours that the methods' notes cite mostly used earlier builds of the programs."], "on r²SCAN": ["Aligned by the mean electrostatic potential, HSE06's valence-band top lies 0.17 eV below r²SCAN's, and its conduction-band bottom 0.25 eV above r²SCAN's, whose gap is 0.93 eV with the supercell's settings. Unless it is said below, a deep level stays put while those edges move, so its depth changes by that edge's shift.", "With r²SCAN, VASP also relaxed the states that are stable or nearly so in a larger supercell, of 128 atoms whose images lie 16.0 Å apart, and corrected them likewise. That changed their energies by 0.00 eV at 0. In that cell they and the perfect crystal were last relaxed with four k-points in place of one, which by itself changed their energies by up to 0.02 eV. The results include those changes, while the structures are the first cell's. Any other charge takes the change of the nearest one that was repeated. Counting from the valence-band top, the first cell alone gave no level in the gap.", "The defect is neutral at every Fermi level, with no level in the gap.", "At a charge of 0, it has 4 As at 2.57 to 2.61 Å, where Ga had 4 As at 2.45 Å.", "Where Sc has a partly filled d or f shell, its levels are less sure, since r²SCAN misplaces such a shell.", "With the Fermi level at the valence-band top, the formation energy is 5.72 eV at a charge of −2, 8.14 eV at −3 and 10.73 eV at −4. By these runs those charges are never stable, and in a larger cell the defect may not keep them.", "The chemical potentials rest on energies at 0 K in r²SCAN, by our DFT code, of the elements, the host and any competing phases, each relaxed within its symmetry and searched for lower magnetic states in small cells. Those phases were picked from lists of known and predicted crystals by earlier calculations and learned potentials' estimates, so one may have been missed. Unmeasured cells that seem to be only the host with a little of the guest weren't counted.", "The formation energy depends only on the difference between the two chemical potentials, and other pairs may give the same."], "on HSE06": ["Our DFT code then relaxed the perfect cell and five of the defect's structures in HSE06, on the same lattice. The perfect cell's atoms hardly moved. The valence-band top is the perfect cell's highest level, moved by HSE06's step from its k-point to the true top, and the gap of 1.4 eV is HSE06's by our DFT code.", "At each structure's end our DFT code searched for a lower electronic state, with the net spin free. The atoms were held in that search, so it can miss a state that is lower only once they have moved. For the states that count it found none more than 0.03 eV lower.", "With r²SCAN, VASP also relaxed the states that are stable or nearly so in a larger supercell, of 128 atoms whose images lie 16.0 Å apart, and corrected them likewise. That changed their energies by 0.00 eV at 0. In that cell they and the perfect crystal were last relaxed with four k-points in place of one, which by itself changed their energies by up to 0.02 eV. HSE06 wasn't run in that cell, and its energies at those charges are given the same changes. Any other charge takes the change of the nearest one that was repeated.", "The defect is neutral at every Fermi level, with no level found in the gap. No positive state was found to be stable in the gap. No negative state was found to be stable in the gap.", "Counting from the valence-band top, the study from r²SCAN's energies, in the same gap, has no level in the gap.", "At a charge of 0, it has 4 As at 2.55 to 2.58 Å, where Ga had 4 As at 2.45 Å.", "The defect's own relaxation in HSE06 gained 0.00 eV at 0, 0.01 eV at −1, 0.02 eV at −2, 0.01 eV at −3 and 0.01 eV at −4.", "Where Sc has a partly filled d or f shell, its levels are less sure, since its starting structures and spins come from semilocal functionals, and a hybrid too can misplace such a shell."], "on DD-RSH-CAM": ["Our DFT code then relaxed the perfect cell and five of the defect's structures in DD-RSH-CAM, on the same lattice. The perfect cell's atoms hardly moved. The valence-band top is the perfect cell's highest level, moved by DD-RSH-CAM's step from its k-point to the true top, and the gap of 1.6 eV is DD-RSH-CAM's by our DFT code. DD-RSH-CAM's share of exact exchange falls from 100% at short range to 9% at long range, which is the inverse of the crystal's electronic permittivity, and is half way between at 0.4 Å.", "At each structure's end our DFT code searched for a lower electronic state, with the net spin free. The atoms were held in that search, so it can miss a state that is lower only once they have moved. For the states that count it found none more than 0.03 eV lower.", "With r²SCAN, VASP also relaxed the states that are stable or nearly so in a larger supercell, of 128 atoms whose images lie 16.0 Å apart, and corrected them likewise. That changed their energies by 0.00 eV at 0. In that cell they and the perfect crystal were last relaxed with four k-points in place of one, which by itself changed their energies by up to 0.02 eV. DD-RSH-CAM wasn't run in that cell, and its energies at those charges are given the same changes. Any other charge takes the change of the nearest one that was repeated.", "The defect is neutral at every Fermi level, with no level found in the gap. No positive state was found to be stable in the gap. No negative state was found to be stable in the gap.", "Counting from the valence-band top, the study from r²SCAN's energies, in HSE06's gap of 1.4 eV, has no level in the gap.", "At a charge of 0, it has 4 As at 2.54 to 2.57 Å, where Ga had 4 As at 2.45 Å.", "The defect's own relaxation in DD-RSH-CAM gained 0.01 eV at 0, 0.01 eV at −1, 0.03 eV at −2, 0.02 eV at −3 and 0.02 eV at −4.", "Where Sc has a partly filled d or f shell, its levels are less sure, since its starting structures and spins come from semilocal functionals, and a hybrid too can misplace such a shell."]}, "run_times": ["HSE06 single point, with a search for lower states, in our DFT code (54 atoms): 153 s on 8 vCPUs (AMD EPYC).", "HSE06 relaxation, with a search for lower states, in our DFT code (54 atoms): 97 s on 8 vCPUs (AMD EPYC).", "HSE06 band edges of the host in our DFT code (2 atoms): 4 s on 16 vCPUs (AMD EPYC).", "HSE06 relaxation, with a search for lower states, in our DFT code, 5 runs (54 atoms): 13 to 20 s each on one H200.", "DD-RSH-CAM single point, with a search for lower states, in our DFT code (54 atoms): 197 s on 8 vCPUs (AMD EPYC).", "DD-RSH-CAM relaxation, with a search for lower states, in our DFT code (54 atoms): 93 s on 8 vCPUs (AMD EPYC).", "DD-RSH-CAM band edges of the host in our DFT code (2 atoms): 6 s on 16 vCPUs (AMD EPYC).", "DD-RSH-CAM relaxation, with a search for lower states, in our DFT code, 5 runs (54 atoms): 19 to 34 s each on one H200.", "HSE06 single point of a reference in our DFT code, 2 runs (2 to 4 atoms): 18 to 23 s each on 8 vCPUs (AMD EPYC).", "r²SCAN single point, with a search for lower states, in our DFT code, 2 runs (54 atoms): 32 to 81 s each on 8 vCPUs (AMD EPYC, Intel Xeon).", "r²SCAN single point of a reference in our DFT code, 2 runs (2 to 4 atoms): 4 to 13 s each on 8 vCPUs (AMD EPYC)."]}